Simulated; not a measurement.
{"series": "Binding of C₃H₂O₄²⁻, to give M(II) with 2 × malonate, at a net charge of −2", "what_changes": "the element M", "about": "These values are gathered from the members' own records, and the series may have further members that aren't given here. A pair of members is compared in the methods that have both. The methods disagree on it if two put it in opposite orders, each by more than any stated margin, and it's otherwise too close to tell if one is within that margin. Signs are counted likewise. A percentage is null where the mean size is within the margin. Agreement between methods doesn't show that they're right.", "quantities": [{"quantity": "log₁₀ K of binding, with 12 outer waters", "methods_and_checks": ["Single points in def2-TZVPD and SMD water, with any CCSD(T) in a local approximation (DLPNO) and near its basis limit, on B3LYP-D4's structures and vibrations of the lowest forms that a learned potential proposed, at 25 °C. Any CCSD(T) has ωB97M-V's outer waters. All methods share their arrangements, which scatter by about 6 kJ/mol a solute, so small differences between members may be chance. Against 553 binding constants that were measured, or follow from measured constants, ωB97M-V's values with 12 outer waters were 2.5 powers of ten off on average (50% of their mean size), with a mean error of +1.8. The other methods' average misses were: PBE0-D3(BJ) 3.3, r²SCAN-D4 2.9, CCSD(T) 2.5 (on 131). Between like-charged cases that differ only in the ion or the ligand, the 2741 changes were off by 67% of their measured mean size, and 92% of the 1754 of a power of ten or more had the right sign. Within one oxidation state, the 2708 changes were off by 67% of their measured mean size, and 92% of the 1736 of a power of ten or more had the right sign. The check of ωB97M-V, whose marks were 2 powers of ten, 50% and 85%, was missed."], "members": [{"member": "Mn", "note": "[Mn(C₃H₂O₄)(H₂O)₄] + C₃H₂O₄²⁻ ⇌ [Mn(C₃H₂O₄)₂(H₂O)₂]²⁻ + 2 H₂O.", "ωB97M-V": 1.9, "PBE0-D3(BJ)": 2.0, "r²SCAN-D4": 1.6}, {"member": "Fe", "note": "[Fe(C₃H₂O₄)(H₂O)₄] + C₃H₂O₄²⁻ ⇌ [Fe(C₃H₂O₄)₂(H₂O)₂]²⁻ + 2 H₂O.", "ωB97M-V": 4.5, "PBE0-D3(BJ)": 5.4, "r²SCAN-D4": 5.0}, {"member": "Co", "note": "[Co(C₃H₂O₄)(H₂O)₄] + C₃H₂O₄²⁻ ⇌ [Co(C₃H₂O₄)₂(H₂O)₂]²⁻ + 2 H₂O.", "ωB97M-V": 3.8, "PBE0-D3(BJ)": 4.3, "r²SCAN-D4": 4.0}, {"member": "Ni", "note": "[Ni(C₃H₂O₄)(H₂O)₄] + C₃H₂O₄²⁻ ⇌ [Ni(C₃H₂O₄)₂(H₂O)₂]²⁻ + 2 H₂O.", "ωB97M-V": 2.8, "PBE0-D3(BJ)": 3.5, "r²SCAN-D4": 2.7}, {"member": "Cu", "note": "[Cu(C₃H₂O₄)(H₂O)₃] + C₃H₂O₄²⁻ ⇌ [Cu(C₃H₂O₄)₂(H₂O)]²⁻ + 2 H₂O.", "ωB97M-V": 0.8, "PBE0-D3(BJ)": 1.6, "r²SCAN-D4": 1.3}, {"member": "Zn", "note": "[Zn(C₃H₂O₄)(H₂O)₄] + C₃H₂O₄²⁻ ⇌ [Zn(C₃H₂O₄)₂(H₂O)]²⁻ + 3 H₂O.", "ωB97M-V": 1.6, "PBE0-D3(BJ)": 3.6, "r²SCAN-D4": 1.4, "CCSD(T)": 2.9}, {"member": "Ru", "note": "[Ru(C₃H₂O₄)(H₂O)₄] + C₃H₂O₄²⁻ ⇌ [Ru(C₃H₂O₄)₂(H₂O)₂]²⁻ + 2 H₂O.", "ωB97M-V": 3.1, "PBE0-D3(BJ)": 3.8, "r²SCAN-D4": 4.6}, {"member": "Pd", "note": "[Pd(C₃H₂O₄)(H₂O)₂] + C₃H₂O₄²⁻ ⇌ [Pd(C₃H₂O₄)₂]²⁻ + 2 H₂O.", "ωB97M-V": 5.6, "PBE0-D3(BJ)": 5.8, "r²SCAN-D4": 5.9, "CCSD(T)": 6.1}, {"member": "Cd", "note": "[Cd(C₃H₂O₄)(H₂O)₆] + C₃H₂O₄²⁻ ⇌ [Cd(C₃H₂O₄)₂(H₂O)₃]²⁻ + 3 H₂O. Its record lists a doubt.", "ωB97M-V": 1.4, "PBE0-D3(BJ)": 2.8, "r²SCAN-D4": 0.4}, {"member": "Sn", "note": "[Sn(C₃H₂O₄)(H₂O)₂] + C₃H₂O₄²⁻ ⇌ [Sn(C₃H₂O₄)₂]²⁻ + 2 H₂O.", "ωB97M-V": 3.5, "PBE0-D3(BJ)": 3.0, "r²SCAN-D4": 2.5, "CCSD(T)": 4.0}, {"member": "Pt", "note": "[Pt(C₃H₂O₄)(H₂O)₂] + C₃H₂O₄²⁻ ⇌ [Pt(C₃H₂O₄)₂]²⁻ + 2 H₂O. Its record lists a doubt.", "ωB97M-V": 6.4, "PBE0-D3(BJ)": 6.7, "r²SCAN-D4": 5.8, "CCSD(T)": 7.2}, {"member": "Hg", "note": "[Hg(C₃H₃O₄)(OH)(H₂O)₂] + C₃H₂O₄²⁻ ⇌ [Hg(C₃H₂O₄)₂(H₂O)₂]²⁻ + H₂O.", "ωB97M-V": 2.6, "PBE0-D3(BJ)": 0.8, "r²SCAN-D4": 0.7}, {"member": "Pb", "note": "[Pb(C₃H₂O₄)(H₂O)₃] + C₃H₂O₄²⁻ ⇌ [Pb(C₃H₂O₄)₂(H₂O)]²⁻ + 2 H₂O.", "ωB97M-V": 0.6, "PBE0-D3(BJ)": -0.1, "r²SCAN-D4": -1.1, "CCSD(T)": 2.4}], "agreement": {"margin": 0.5, "all methods": {"on_each_member's_sign": {"agree": 11, "disagree": 1, "too_close_to_tell": 1}, "on_each_pair's_order": {"agree": 52, "disagree": 8, "too_close_to_tell": 18}}, "PBE0-D3(BJ) against ωB97M-V": {"on_each_member's_sign": {"agree": 12, "disagree": 0, "too_close_to_tell": 1}, "on_each_pair's_order": {"agree": 57, "disagree": 5, "too_close_to_tell": 16}, "mean_difference": 0.354, "mean_absolute_difference_as_percent_of_the_mean_size": 27.5, "mean_absolute_difference_in_changes_between_members_as_percent_of_their_mean_size": 52.0}, "r²SCAN-D4 against ωB97M-V": {"on_each_member's_sign": {"agree": 11, "disagree": 1, "too_close_to_tell": 1}, "on_each_pair's_order": {"agree": 58, "disagree": 5, "too_close_to_tell": 15}, "mean_difference": -0.292, "mean_absolute_difference_as_percent_of_the_mean_size": 25.4, "mean_absolute_difference_in_changes_between_members_as_percent_of_their_mean_size": 52.9}, "CCSD(T) against ωB97M-V": {"on_each_member's_sign": {"agree": 5, "disagree": 0}, "on_each_pair's_order": {"agree": 9, "disagree": 0, "too_close_to_tell": 1}, "mean_difference": 0.98, "mean_absolute_difference_as_percent_of_the_mean_size": 27.7, "mean_absolute_difference_in_changes_between_members_as_percent_of_their_mean_size": 21.8}}}, {"quantity": "log₁₀ K of binding, with no outer waters", "methods_and_checks": ["Single points in def2-TZVPD and SMD water, with any CCSD(T) in a local approximation (DLPNO) and near its basis limit, on B3LYP-D4's structures and vibrations of the lowest forms that a learned potential proposed, at 25 °C. Each species' form was chosen by ωB97M-V, allowing for outer waters, and so needn't be its lowest without them, or in another method. Against 553 binding constants that were measured, or follow from measured constants, ωB97M-V's values with no outer waters were 9.3 powers of ten off on average (185% of their mean size), with a mean error of +9.3. The other methods' average misses were: PBE0-D3(BJ) 10.0, r²SCAN-D4 10.1, LC-ωPBE-D3(BJ) 10.4, CCSD(T) 9.1 (on 188). Between like-charged cases that differ only in the ion or the ligand, the 2741 changes were off by 121% of their measured mean size, and 93% of the 1754 of a power of ten or more had the right sign. Within one oxidation state, the 2708 changes were off by 120% of their measured mean size, and 93% of the 1736 of a power of ten or more had the right sign. The check of ωB97M-V, whose marks were 2 powers of ten, 50% and 85%, was missed."], "members": [{"member": "Mn", "note": "[Mn(C₃H₂O₄)(H₂O)₄] + C₃H₂O₄²⁻ ⇌ [Mn(C₃H₂O₄)₂(H₂O)₂]²⁻ + 2 H₂O.", "ωB97M-V": 9.2, "PBE0-D3(BJ)": 9.1, "r²SCAN-D4": 9.5, "LC-ωPBE-D3(BJ)": 9.4}, {"member": "Fe", "note": "[Fe(C₃H₂O₄)(H₂O)₄] + C₃H₂O₄²⁻ ⇌ [Fe(C₃H₂O₄)₂(H₂O)₂]²⁻ + 2 H₂O.", "ωB97M-V": 10.3, "PBE0-D3(BJ)": 10.1, "r²SCAN-D4": 10.8, "LC-ωPBE-D3(BJ)": 10.4}, {"member": "Co", "note": "[Co(C₃H₂O₄)(H₂O)₄] + C₃H₂O₄²⁻ ⇌ [Co(C₃H₂O₄)₂(H₂O)₂]²⁻ + 2 H₂O.", "ωB97M-V": 10.3, "PBE0-D3(BJ)": 10.0, "r²SCAN-D4": 10.6, "LC-ωPBE-D3(BJ)": 10.5}, {"member": "Ni", "note": "[Ni(C₃H₂O₄)(H₂O)₄] + C₃H₂O₄²⁻ ⇌ [Ni(C₃H₂O₄)₂(H₂O)₂]²⁻ + 2 H₂O.", "ωB97M-V": 9.8, "PBE0-D3(BJ)": 9.6, "r²SCAN-D4": 10.1, "LC-ωPBE-D3(BJ)": 10.1}, {"member": "Cu", "note": "[Cu(C₃H₂O₄)(H₂O)₃] + C₃H₂O₄²⁻ ⇌ [Cu(C₃H₂O₄)₂(H₂O)]²⁻ + 2 H₂O.", "ωB97M-V": 12.3, "PBE0-D3(BJ)": 12.6, "r²SCAN-D4": 13.4, "LC-ωPBE-D3(BJ)": 13.0}, {"member": "Zn", "note": "[Zn(C₃H₂O₄)(H₂O)₄] + C₃H₂O₄²⁻ ⇌ [Zn(C₃H₂O₄)₂(H₂O)]²⁻ + 3 H₂O.", "ωB97M-V": 10.7, "PBE0-D3(BJ)": 11.4, "r²SCAN-D4": 10.7, "LC-ωPBE-D3(BJ)": 12.2, "CCSD(T)": 12.0}, {"member": "Ru", "note": "[Ru(C₃H₂O₄)(H₂O)₄] + C₃H₂O₄²⁻ ⇌ [Ru(C₃H₂O₄)₂(H₂O)₂]²⁻ + 2 H₂O.", "ωB97M-V": 11.2, "PBE0-D3(BJ)": 11.0, "r²SCAN-D4": 13.0, "LC-ωPBE-D3(BJ)": 10.7}, {"member": "Pd", "note": "[Pd(C₃H₂O₄)(H₂O)₂] + C₃H₂O₄²⁻ ⇌ [Pd(C₃H₂O₄)₂]²⁻ + 2 H₂O.", "ωB97M-V": 15.7, "PBE0-D3(BJ)": 16.4, "r²SCAN-D4": 17.5, "LC-ωPBE-D3(BJ)": 16.2, "CCSD(T)": 16.2}, {"member": "Cd", "note": "[Cd(C₃H₂O₄)(H₂O)₆] + C₃H₂O₄²⁻ ⇌ [Cd(C₃H₂O₄)₂(H₂O)₃]²⁻ + 3 H₂O. Its record lists a doubt.", "ωB97M-V": 9.9, "PBE0-D3(BJ)": 10.7, "r²SCAN-D4": 9.7, "LC-ωPBE-D3(BJ)": 11.6}, {"member": "Sn", "note": "[Sn(C₃H₂O₄)(H₂O)₂] + C₃H₂O₄²⁻ ⇌ [Sn(C₃H₂O₄)₂]²⁻ + 2 H₂O.", "ωB97M-V": 11.5, "PBE0-D3(BJ)": 11.1, "r²SCAN-D4": 11.8, "LC-ωPBE-D3(BJ)": 11.9, "CCSD(T)": 11.9}, {"member": "Pt", "note": "[Pt(C₃H₂O₄)(H₂O)₂] + C₃H₂O₄²⁻ ⇌ [Pt(C₃H₂O₄)₂]²⁻ + 2 H₂O. Its record lists a doubt.", "ωB97M-V": 17.4, "PBE0-D3(BJ)": 18.4, "r²SCAN-D4": 19.2, "LC-ωPBE-D3(BJ)": 18.2, "CCSD(T)": 18.3}, {"member": "Hg", "note": "[Hg(C₃H₃O₄)(OH)(H₂O)₂] + C₃H₂O₄²⁻ ⇌ [Hg(C₃H₂O₄)₂(H₂O)]²⁻ + 2 H₂O.", "ωB97M-V": 8.1, "PBE0-D3(BJ)": 7.7, "r²SCAN-D4": 8.4, "LC-ωPBE-D3(BJ)": 8.2, "CCSD(T)": 7.2}, {"member": "Pb", "note": "[Pb(C₃H₂O₄)(H₂O)₃] + C₃H₂O₄²⁻ ⇌ [Pb(C₃H₂O₄)₂(H₂O)]²⁻ + 2 H₂O.", "ωB97M-V": 7.7, "PBE0-D3(BJ)": 7.3, "r²SCAN-D4": 7.7, "LC-ωPBE-D3(BJ)": 8.2, "CCSD(T)": 9.6}], "agreement": {"margin": 0.5, "all methods": {"on_each_member's_sign": {"agree": 13, "disagree": 0}, "on_each_pair's_order": {"agree": 59, "disagree": 6, "too_close_to_tell": 13}}, "PBE0-D3(BJ) against ωB97M-V": {"on_each_member's_sign": {"agree": 13, "disagree": 0}, "on_each_pair's_order": {"agree": 63, "disagree": 0, "too_close_to_tell": 15}, "mean_difference": 0.1, "mean_absolute_difference_as_percent_of_the_mean_size": 4.0, "mean_absolute_difference_in_changes_between_members_as_percent_of_their_mean_size": 19.6}, "r²SCAN-D4 against ωB97M-V": {"on_each_member's_sign": {"agree": 13, "disagree": 0}, "on_each_pair's_order": {"agree": 65, "disagree": 0, "too_close_to_tell": 13}, "mean_difference": 0.638, "mean_absolute_difference_as_percent_of_the_mean_size": 6.0, "mean_absolute_difference_in_changes_between_members_as_percent_of_their_mean_size": 26.6}, "LC-ωPBE-D3(BJ) against ωB97M-V": {"on_each_member's_sign": {"agree": 13, "disagree": 0}, "on_each_pair's_order": {"agree": 62, "disagree": 1, "too_close_to_tell": 15}, "mean_difference": 0.5, "mean_absolute_difference_as_percent_of_the_mean_size": 5.2, "mean_absolute_difference_in_changes_between_members_as_percent_of_their_mean_size": 21.7}, "CCSD(T) against ωB97M-V": {"on_each_member's_sign": {"agree": 6, "disagree": 0}, "on_each_pair's_order": {"agree": 13, "disagree": 0, "too_close_to_tell": 2}, "mean_difference": 0.683, "mean_absolute_difference_as_percent_of_the_mean_size": 8.3, "mean_absolute_difference_in_changes_between_members_as_percent_of_their_mean_size": 23.7}}}, {"quantity": "the product's shortest bond from the centre to that ligand, in Å", "methods_and_checks": ["B3LYP-D4 in C-PCM water, with no outer waters. Each species' form was chosen by ωB97M-V, allowing for outer waters, and so needn't be its lowest without them, or in another method."], "members": [{"member": "Mn", "note": "In [Mn(C₃H₂O₄)₂(H₂O)₂]²⁻.", "B3LYP-D4": 2.145}, {"member": "Fe", "note": "In [Fe(C₃H₂O₄)₂(H₂O)₂]²⁻.", "B3LYP-D4": 2.071}, {"member": "Co", "note": "In [Co(C₃H₂O₄)₂(H₂O)₂]²⁻.", "B3LYP-D4": 2.069}, {"member": "Ni", "note": "In [Ni(C₃H₂O₄)₂(H₂O)₂]²⁻.", "B3LYP-D4": 2.04}, {"member": "Cu", "note": "In [Cu(C₃H₂O₄)₂(H₂O)]²⁻.", "B3LYP-D4": 1.972}, {"member": "Zn", "note": "In [Zn(C₃H₂O₄)₂(H₂O)]²⁻.", "B3LYP-D4": 2.019}, {"member": "Ru", "note": "In [Ru(C₃H₂O₄)₂(H₂O)₂]²⁻.", "B3LYP-D4": 2.085}, {"member": "Pd", "note": "In [Pd(C₃H₂O₄)₂]²⁻.", "B3LYP-D4": 2.02}, {"member": "Cd", "note": "In [Cd(C₃H₂O₄)₂(H₂O)₃]²⁻.", "B3LYP-D4": 2.265}, {"member": "Sn", "note": "In [Sn(C₃H₂O₄)₂]²⁻.", "B3LYP-D4": 2.2}, {"member": "Pt", "note": "In [Pt(C₃H₂O₄)₂]²⁻.", "B3LYP-D4": 2.024}, {"member": "Hg", "note": "In [Hg(C₃H₂O₄)₂(H₂O)]²⁻.", "B3LYP-D4": 2.11}, {"member": "Pb", "note": "In [Pb(C₃H₂O₄)₂(H₂O)]²⁻.", "B3LYP-D4": 2.379}]}]}